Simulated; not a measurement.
{"material": "amorphous SiO₂/largely crystalline HfO₂ with an oxide layer of 50% Sc and 50% W", "family": "dipole layers between amorphous silica and largely crystalline hafnia", "design": {"dopant": "W", "codopant": "Sc", "share": 50}, "added_cations_1e14_per_cm2": {"Sc": 3.63, "W": 3.63}, "method": "Learned potentials made this structure. NEP89 quenched the two films, and PET-MAD relaxed them, and then, with every mass set to 25 u, melted the middle of the stack at 5000 K, held it at 3200 K for 4.5 ps, cooled it to 1400 K in 9 ps and then to 100 K, and relaxed it. r²SCAN at 500 eV (PAW, Γ point, dipole correction) then relaxed it for up to 12 steps, towards 0.12 eV/Å. Atoms tagged 0 stayed where the potentials put them, and those tagged 2 moved as one body. The undoped stacks' and crystalline oxides' values were calculated beforehand in the DFT code, with the same PAW files. A threshold shift is the vacuum step of a blank, which is the same stack with a layer of HfO₂, less this stack's.", "check_against_measurements": "This method missed its check: for six elements, differences between mean shifts were 0.32 V off, where 0.25 was allowed and predicting no change gives 0.44. That supports a large change's direction, and not its size. The other quantities are unchecked. Measured with Sc alone, in other stacks: −0.05 V for a whole film of its oxide, with fixed charge taken out (Adachi et al., ECS Transactions 11(4), 157, 2007). No measured shift was compared for W.", "limits": "There is no silicon channel, gate metal or fixed charge, and the layer was put at the interface by hand. The potentials have no explicit long-range electrostatics. PET-MAD's energies favour large dipoles more than r²SCAN's do, so it probably exaggerates differences between layers. The slab's free faces can set its gap. The melt's height is fixed by an assumed volume for each oxide, which the added thickness mostly repeats.", "note": "This is one small glass. Its step scatters from glass to glass by 0.6 to 1.2 V, depending on the layer, so only the mean of many is a prediction. A state's shares are as the DFT code divides it among the atoms, and another division would give other shares.", "zero_of_the_shifts": "The blank only adds HfO₂ to HfO₂, which should shift nothing, yet its vacuum step lies 0.26 ± 0.05 V from that of the stack with no layer, for an unknown cause. So the zero of these shifts is unsure by about that much, and those from the blank were mostly more negative than the measured ones. This layer's mean shift is negative from the blank and positive from the stack with no layer, so the calculation doesn't show which way it moves a threshold.", "threshold_shift_of_all_cells_V": {"mean": -0.121, "standard_error": 0.074, "cells": 128, "mean_from_the_stack_with_no_layer": 0.144}, "r2SCAN": {"vacuum_step_hafnia_less_silica_eV": -1.445, "slab_gap_eV": 3.342, "highest_filled_state_shares": {"O": 0.94, "Si": 0.0, "Hf": 0.06, "W": 0.0, "Sc": 0.0}, "lowest_empty_state_shares": {"O": 0.39, "Si": 0.01, "Hf": 0.06, "W": 0.47, "Sc": 0.06}, "threshold_shift_V": -0.461, "largest_force_left_eV_per_angstrom": 0.075, "dopants": {"Sc": {"effective_coordination_number": 4.6, "oxygen_bond_angstrom": 2.043, "share_of_its_oxygens_on_Si": 0.35, "share_of_its_oxygens_on_Hf": 0.5}, "W": {"effective_coordination_number": 4.02, "oxygen_bond_angstrom": 1.795, "share_of_its_oxygens_on_Si": 0.18, "share_of_its_oxygens_on_Hf": 0.53}}, "Si_O_Si_bridges": 42, "oxygens_on_one_Si": 12, "O_O_bonds": 0}, "structure_from_the_learned_potentials": {"cell_angstrom": [10.5, 10.5, 30.0], "elements": "O O O O O Si O Si O O O O Si O Si O Si O Si O O O O Si O Si Si Si O Si O O O Si O Si Si O Si Si O O Si O O Si O Si O O O O O O O Si Si O O O O Si O O O O O O Si O O Si O Hf O O O O Hf Hf O O Hf O O Hf O O Hf O Hf O O O O O Hf O Hf O O O O O O O Hf O O O Hf Hf Hf O O Hf O Hf Hf O O O Hf Hf Hf O O O O O O Hf Hf Hf O O Hf O O O O O O Hf O O O O O O O O W O W Sc O Sc O O O O O O W W Sc O Sc O", "tags": "00010111010101100110000000010110111000000010110111001100010111111011110112222121121122112121222212112222122121122112121222111122211211121111121211111111111111111111111111", "positions_angstrom": [[1.98, 3.914, 8.0], [7.871, 2.614, 8.117], [5.545, 5.747, 6.621], [4.926, 7.671, 10.273], [4.013, 0.08, 6.041], [3.158, 2.162, 11.396], [2.352, 3.433, 12.016], [2.103, 4.894, 11.288], [9.98, 6.447, 5.24], [0.631, 2.109, 14.973], [4.756, 4.007, 8.389], [5.646, 9.667, 12.67], [0.583, 4.335, 8.729], [6.671, 9.57, 10.173], [0.832, 9.366, 11.707], [0.914, 9.46, 8.979], [7.845, 2.907, 6.502], [1.298, 4.099, 16.817], [2.041, 0.048, 9.609], [8.814, 4.104, 5.981], [8.344, 1.584, 5.667], [6.611, 7.559, 8.298], [1.002, 4.284, 5.586], [5.262, 9.753, 6.657], [1.362, 9.98, 6.465], [8.335, 0.04, 6.189], [10.143, 5.045, 6.08], [9.03, 0.788, 11.668], [5.351, 8.254, 6.034], [8.487, 3.685, 12.216], [0.052, 0.276, 11.584], [2.798, 0.661, 8.293], [7.831, 4.534, 16.464], [6.908, 9.195, 11.73], [3.641, 0.974, 12.432], [9.176, 7.733, 5.878], [5.084, 4.227, 6.82], [10.095, 8.07, 7.175], [2.203, 3.553, 6.411], [0.196, 9.522, 7.53], [6.27, 3.27, 6.252], [4.989, 9.603, 8.244], [4.243, 10.215, 13.251], [9.394, 0.018, 7.444], [8.654, 1.157, 10.132], [4.694, 4.269, 9.975], [2.123, 1.965, 6.106], [5.711, 6.629, 11.289], [8.167, 10.032, 12.247], [8.289, 3.686, 10.569], [6.756, 10.362, 6.528], [8.835, 9.25, 5.26], [4.964, 6.369, 12.683], [10.445, 8.081, 11.456], [10.26, 2.956, 8.902], [2.582, 0.539, 6.694], [6.294, 7.138, 6.751], [2.277, 9.546, 10.911], [7.734, 7.048, 6.07], [5.927, 5.223, 10.493], [8.802, 2.1, 12.577], [8.093, 4.47, 18.009], [9.709, 4.648, 12.579], [3.401, 5.163, 10.358], [2.102, 1.487, 10.384], [10.331, 5.324, 7.682], [4.503, 2.808, 10.706], [0.858, 4.952, 10.197], [8.763, 2.616, 9.447], [7.236, 4.253, 13.059], [3.7, 4.014, 6.003], [5.777, 8.6, 9.238], [8.82, 2.363, 20.971], [1.837, 7.369, 23.233], [5.335, 0.686, 24.76], [0.087, 1.0, 22.934], [5.334, 3.493, 24.698], [1.855, 7.581, 21.072], [8.838, 2.119, 23.228], [5.306, 0.968, 19.462], [3.538, 2.275, 19.219], [1.835, 0.686, 24.755], [3.558, 3.692, 20.576], [5.144, 7.506, 21.081], [5.339, 8.746, 24.706], [5.338, 7.37, 23.237], [1.64, 1.132, 17.351], [1.907, 10.129, 20.839], [3.588, 10.035, 24.332], [2.777, 6.662, 14.875], [0.089, 10.037, 24.33], [7.189, 0.444, 19.168], [3.587, 1.001, 22.94], [8.838, 5.934, 24.758], [5.332, 5.933, 24.76], [7.091, 8.778, 22.755], [4.747, 7.131, 14.472], [0.087, 6.253, 22.938], [8.863, 1.37, 19.054], [5.092, 10.289, 20.955], [1.836, 5.933, 24.753], [3.587, 6.253, 22.938], [1.833, 3.494, 24.693], [7.086, 6.254, 22.945], [1.844, 2.406, 21.126], [3.58, 3.523, 22.743], [0.084, 4.782, 24.322], [10.268, 10.478, 19.496], [0.087, 8.774, 22.752], [8.828, 5.007, 20.946], [10.446, 3.791, 20.638], [3.583, 4.783, 24.324], [5.336, 2.119, 23.231], [7.35, 9.686, 16.246], [1.802, 9.128, 16.038], [7.088, 10.036, 24.336], [0.216, 7.542, 19.11], [1.836, 2.118, 23.224], [3.664, 9.034, 20.722], [1.84, 8.744, 24.702], [8.836, 3.495, 24.697], [0.082, 3.524, 22.739], [1.889, 6.497, 19.265], [3.046, 5.125, 16.568], [0.169, 8.881, 20.676], [3.535, 3.04, 16.011], [7.085, 3.527, 22.745], [7.087, 1.004, 22.946], [8.839, 8.746, 24.71], [9.577, 4.885, 18.544], [7.093, 5.513, 18.966], [7.085, 4.784, 24.329], [7.104, 3.932, 20.727], [1.818, 1.105, 19.466], [8.971, 7.821, 21.025], [8.842, 0.687, 24.757], [5.246, 6.467, 19.438], [1.733, 4.831, 20.368], [5.481, 2.436, 20.933], [7.566, 3.129, 18.821], [4.841, 8.377, 16.123], [3.596, 8.777, 22.75], [6.013, 7.969, 18.297], [8.838, 7.372, 23.238], [8.4, 7.432, 17.458], [9.345, 1.926, 17.098], [2.23, 6.8, 17.293], [0.184, 7.286, 14.437], [4.824, 5.368, 15.549], [4.409, 0.391, 14.753], [5.379, 1.302, 17.324], [6.123, 2.754, 15.025], [1.699, 8.189, 14.56], [7.037, 7.55, 11.758], [4.83, 1.866, 15.766], [8.882, 6.688, 19.409], [5.275, 4.884, 20.752], [3.376, 8.747, 17.376], [3.554, 10.213, 18.801], [6.79, 7.018, 15.083], [1.226, 9.441, 13.316], [1.796, 6.019, 12.373], [3.544, 7.683, 19.141], [3.541, 8.768, 13.668], [0.56, 2.393, 16.646], [6.94, 8.088, 16.667], [6.757, 4.751, 14.857], [3.738, 5.124, 18.597], [10.398, 6.423, 12.527], [0.298, 2.528, 19.119]]}, "structure_after_r2SCAN": {"cell_angstrom": [10.5, 10.5, 30.0], "elements": "O O O O O Si O Si O O O O Si O Si O Si O Si O O O O Si O Si Si Si O Si O O O Si O Si Si O Si Si O O Si O O Si O Si O O O O O O O Si Si O O O O Si O O O O O O Si O O Si O Hf O O O O Hf Hf O O Hf O O Hf O O Hf O Hf O O O O O Hf O Hf O O O O O O O Hf O O O Hf Hf Hf O O Hf O Hf Hf O O O Hf Hf Hf O O O O O O Hf Hf Hf O O Hf O O O O O O Hf O O O O O O O O W O W Sc O Sc O O O O O O W W Sc O Sc O", "tags": "00010111010101100110000000010110111000000010110111001100010111111011110112222121121122112121222212112222122121122112121222111122211211121111121211111111111111111111111111", "positions_angstrom": [[1.98, 3.914, 8.0], [7.871, 2.614, 8.117], [5.545, 5.747, 6.621], [4.959, 7.692, 10.284], [4.013, 0.08, 6.041], [3.208, 2.126, 11.407], [2.392, 3.394, 12.024], [2.128, 4.851, 11.295], [9.98, 6.447, 5.24], [1.015, 1.867, 15.053], [4.756, 4.007, 8.389], [5.763, 9.667, 12.609], [0.583, 4.335, 8.729], [6.739, 9.572, 10.122], [0.944, 9.342, 11.782], [0.914, 9.46, 8.979], [7.845, 2.907, 6.502], [1.619, 3.953, 16.827], [2.056, 0.025, 9.61], [8.814, 4.104, 5.981], [8.344, 1.584, 5.667], [6.611, 7.559, 8.298], [1.002, 4.284, 5.586], [5.262, 9.753, 6.657], [1.362, 9.98, 6.465], [8.335, 0.04, 6.189], [10.143, 5.045, 6.08], [9.139, 0.764, 11.673], [5.351, 8.254, 6.034], [8.492, 3.64, 12.231], [0.163, 0.254, 11.67], [2.798, 0.661, 8.293], [8.136, 4.539, 16.567], [7.01, 9.181, 11.668], [3.715, 0.927, 12.428], [9.176, 7.733, 5.878], [5.084, 4.227, 6.82], [10.095, 8.07, 7.175], [2.203, 3.553, 6.411], [0.196, 9.522, 7.53], [6.27, 3.27, 6.252], [4.989, 9.603, 8.244], [4.39, 10.205, 13.249], [9.394, 0.018, 7.444], [8.77, 1.128, 10.134], [4.717, 4.259, 9.978], [2.123, 1.965, 6.106], [5.765, 6.638, 11.268], [8.27, 9.996, 12.207], [8.274, 3.63, 10.59], [6.756, 10.362, 6.528], [8.835, 9.25, 5.26], [5.066, 6.396, 12.687], [10.527, 8.072, 11.553], [10.26, 2.956, 8.902], [2.582, 0.539, 6.694], [6.294, 7.138, 6.751], [2.331, 9.507, 10.89], [7.734, 7.048, 6.07], [5.952, 5.22, 10.484], [8.892, 2.075, 12.58], [8.441, 4.44, 18.103], [9.657, 4.674, 12.607], [3.424, 5.146, 10.376], [2.143, 1.457, 10.402], [10.331, 5.324, 7.682], [4.544, 2.793, 10.709], [0.879, 4.918, 10.21], [8.776, 2.59, 9.447], [7.232, 4.124, 13.121], [3.7, 4.014, 6.003], [5.796, 8.611, 9.229], [9.167, 2.27, 21.068], [2.177, 7.273, 23.334], [5.674, 0.59, 24.861], [0.426, 0.903, 23.035], [5.673, 3.397, 24.799], [2.172, 7.47, 21.168], [9.177, 2.023, 23.329], [5.641, 0.841, 19.589], [3.884, 2.15, 19.343], [2.174, 0.59, 24.856], [3.897, 3.586, 20.669], [5.464, 7.389, 21.158], [5.678, 8.65, 24.808], [5.678, 7.274, 23.338], [2.007, 1.003, 17.469], [2.233, 10.036, 20.983], [3.927, 9.938, 24.433], [3.007, 6.59, 14.891], [0.428, 9.94, 24.431], [7.536, 0.372, 19.278], [3.926, 0.904, 23.041], [9.177, 5.837, 24.859], [5.672, 5.836, 24.861], [7.43, 8.682, 22.856], [4.967, 7.073, 14.513], [0.426, 6.156, 23.039], [9.206, 1.296, 19.139], [5.428, 10.157, 21.058], [2.175, 5.836, 24.854], [3.926, 6.157, 23.039], [2.173, 3.397, 24.794], [7.426, 6.158, 23.046], [2.172, 2.311, 21.227], [3.92, 3.426, 22.844], [0.424, 4.686, 24.424], [10.611, 10.408, 19.617], [0.426, 8.677, 22.853], [9.167, 4.913, 21.037], [10.787, 3.698, 20.745], [3.922, 4.687, 24.425], [5.675, 2.022, 23.332], [7.59, 9.608, 16.272], [2.052, 9.0, 16.122], [7.428, 9.94, 24.437], [0.546, 7.507, 19.189], [2.175, 2.022, 23.325], [3.981, 8.914, 20.815], [2.18, 8.648, 24.803], [9.175, 3.398, 24.798], [0.421, 3.428, 22.84], [2.174, 6.393, 19.345], [3.341, 5.009, 16.644], [0.512, 8.8, 20.787], [3.946, 2.924, 16.215], [7.424, 3.431, 22.846], [7.426, 0.908, 23.048], [9.178, 8.649, 24.811], [9.924, 4.886, 18.618], [7.43, 5.452, 19.071], [7.424, 4.687, 24.43], [7.451, 3.849, 20.829], [2.139, 0.996, 19.587], [9.318, 7.733, 21.127], [9.181, 0.591, 24.858], [5.545, 6.355, 19.51], [2.073, 4.736, 20.469], [5.838, 2.328, 21.034], [7.96, 3.079, 18.906], [5.09, 8.319, 16.149], [3.935, 8.68, 22.851], [6.24, 7.844, 18.311], [9.178, 7.276, 23.339], [8.662, 7.403, 17.52], [9.706, 1.78, 17.171], [2.544, 6.684, 17.368], [0.389, 7.224, 14.528], [5.066, 5.283, 15.569], [4.687, 0.436, 14.704], [5.62, 0.979, 17.428], [6.56, 2.627, 15.329], [1.917, 8.112, 14.612], [7.121, 7.535, 11.688], [5.193, 1.722, 15.904], [9.194, 6.664, 19.474], [5.606, 4.773, 20.826], [3.659, 8.638, 17.463], [3.835, 10.074, 18.939], [7.027, 6.929, 15.123], [1.404, 9.366, 13.368], [1.832, 5.966, 12.398], [3.828, 7.557, 19.235], [3.737, 8.764, 13.748], [0.92, 2.223, 16.709], [7.197, 8.006, 16.699], [6.999, 4.659, 14.971], [4.05, 5.002, 18.669], [10.46, 6.414, 12.609], [0.633, 2.458, 19.202]]}, "run_times": ["melt and quench of 2 cells with the learned potential PET-MAD, 64 runs (170 atoms): 4,254 to 5,451 s each on 4 vCPUs (AMD EPYC).", "r²SCAN relaxation, 128 runs (170 atoms): 150 to 1,060 s each on 16 vCPUs (AMD EPYC, Intel Xeon).", "HSE06 single point, 4 runs (170 atoms): 448 to 1,343 s each on 16 vCPUs (AMD EPYC, Intel Xeon)."]}